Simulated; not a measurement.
{"material": "amorphous Mg₀.₅Si₀.₅O₁.₂₉N₀.₁₄ on 4H-SiC", "family": "amorphous insulators on GaN and silicon carbide", "design": {"channel": "4H-SiC", "host": "Si", "guest": "Mg", "share": 0.5, "nitrogen": 0.1}, "what": "one periodic stack of amorphous Mg₀.₅Si₀.₅O₁.₂₉N₀.₁₄ and 4H-SiC(0001), with two interfaces", "formula": "Mg24C120H24N8O72Si144", "method": "Quenched from the melt with the learned potential PET-MAD, and partly relaxed in r²SCAN with the channel's inner planes held. The barriers use this stack's line-up, HSE06 edges for the channel, and dielectric-dependent PBE0 edges for the vibrating glass. The channel is two mirrored halves, whose backs are capped with hydrogen and face each other across a gap.", "check_against_measurements": {"summary": "Barriers for holes were compared with 18 photoemission values from three groups, mostly of simple oxides on GaN. A change of insulator within one group's values was 0.63 eV off, against 1.03 eV for predicting no change, but among the metal oxides alone it was hardly better than predicting no change. Barriers for electrons failed the same check (1.6 eV off, no better than no change), and oxynitrides, the interface's own dipole and the other properties are unchecked.", "properties": {"barrier for holes": {"bar": "missed, with an error in a change of 0.63 eV, where 0.5 was allowed and predicting no change gives 1.03", "least_change_taken_as_resolved": "0.65 eV"}}, "failed": {"barrier for electrons": "an error in a change of 1.63 eV, against a bar of 0.50 and 1.60 for predicting no change"}}, "known_limit": "Against 12 measured cases on GaN and SiC, ten of this method's conduction edges were within about 0.8 eV, as often high as low. MgO's was about 3 eV too low, and that of an oxide of Al and Ti 1.5 eV too high. So a change in the barrier for electrons between insulators was no better than predicting none.", "caveats": ["By our own rule, a cell is partly crystallised if its cations' strongest Bragg peak is over half a perfect crystal's. Glassy ones have 0.15 to 0.4 of it, and some lie between.", "The hybrid's gaps of these glasses can miss those of real films by about 2 eV either way. Silica's is 9.9 eV against a measured 8.9 (Afanas'ev and Stesmans, 2000), and MgO's barriers on GaN are 2.3 eV for holes and 0.1 for electrons, against a measured 1.2 and 2.8 (Supardan and colleagues, 2019)."], "why_null": "On GaN, this method put the conduction edge about 3 eV too low for MgO, and 1.5 eV too high for an oxide of Al and Ti, so it gives no barrier for electrons for insulators like those.", "against_photoemission": "This very pair wasn't compared. In the check's SiO₂ on 4H-SiC, the insulator's conduction edge over the channel's valence edge is 0.13 eV above one group's measured value, and the barrier for holes is 0.88 eV above one group's measured value. Nitrogen moves the valence edge, and this design may miss by another amount.", "quench_ps": 13.8, "partly_crystallised": false, "strongest_bragg_peak_of_the_cations": 0.247, "barriers_ev": {"electrons": null, "holes": 1.591}, "r2scan_gap_at_one_k_point_ev": 2.514, "largest_force_left_ev_angstrom": 0.098, "structure_from_learned_potential": {"lattice_angstrom": [[9.228, 5.328, 0.0], [-9.228, 5.328, 0.0], [0.0, 0.0, 45.489]], "sites_fractional": [["Si", 0.9926, 0.4967, 0.6041], ["Si", 0.1683, 0.849, 0.6046], ["Si", 0.9987, 0.0184, 0.6048], ["Si", 0.1668, 0.3346, 0.6001], ["Si", 0.3311, 0.6614, 0.6051], ["Si", 0.3352, 0.1697, 0.6009], ["Si", 0.4972, 0.5007, 0.6009], ["Si", 0.6661, 0.8376, 0.6017], ["Si", 0.4958, 0.9991, 0.6012], ["Si", 0.6635, 0.3325, 0.6012], ["Si", 0.8352, 0.6724, 0.604], ["Si", 0.829, 0.1705, 0.6008], ["C", 0.1638, 0.6707, 0.5936], ["C", 0.3311, 0.0023, 0.5875], ["C", 0.1681, 0.1698, 0.5879], ["C", 0.332, 0.5016, 0.5876], ["C", 0.4947, 0.8294, 0.5891], ["C", 0.5001, 0.3361, 0.5882], ["C", 0.6672, 0.668, 0.5893], ["C", 0.8308, 0.0053, 0.5881], ["C", 0.6631, 0.1675, 0.5872], ["C", 0.8323, 0.5035, 0.5893], ["C", 0.9989, 0.8425, 0.591], ["C", 0.9991, 0.3366, 0.5886], ["Si", 0.1662, 0.6678, 0.5485], ["Si", 0.3322, 0.9998, 0.5466], ["Si", 0.1665, 0.1664, 0.5468], ["Si", 0.3334, 0.5008, 0.5465], ["Si", 0.4986, 0.8319, 0.5474], ["Si", 0.5, 0.3336, 0.5466], ["Si", 0.6672, 0.6669, 0.5473], ["Si", 0.8331, 0.0009, 0.5469], ["Si", 0.6659, 0.1664, 0.5464], ["Si", 0.8335, 0.501, 0.5473], ["Si", 0.9999, 0.8355, 0.5482], ["Si", 0.9997, 0.3341, 0.5468], ["C", 0.1667, 0.5, 0.5334], ["C", 0.3333, 0.8333, 0.5334], ["C", 0.1667, 1.0, 0.5334], ["C", 0.3333, 0.3333, 0.5334], ["C", 0.5, 0.6667, 0.5334], ["C", 0.5, 0.1667, 0.5334], ["C", 0.6667, 0.5, 0.5334], ["C", 0.8333, 0.8333, 0.5334], ["C", 0.6667, 1.0, 0.5334], ["C", 0.8333, 0.3333, 0.5334], ["C", 0.0, 0.6667, 0.5334], ["C", 0.0, 0.1667, 0.5334], ["Si", 0.1667, 0.5, 0.4917], ["Si", 0.3333, 0.8333, 0.4917], ["Si", 0.1667, 1.0, 0.4917], ["Si", 0.3333, 0.3333, 0.4917], ["Si", 0.5, 0.6667, 0.4917], ["Si", 0.5, 0.1667, 0.4917], ["Si", 0.6667, 0.5, 0.4917], ["Si", 0.8333, 0.8333, 0.4917], ["Si", 0.6667, 1.0, 0.4917], ["Si", 0.8333, 0.3333, 0.4917], ["Si", 0.0, 0.6667, 0.4917], ["Si", 0.0, 0.1667, 0.4917], ["C", 0.1667, 0.6667, 0.4779], ["C", 0.3333, 0.0, 0.4779], ["C", 0.1667, 0.1667, 0.4779], ["C", 0.3333, 0.5, 0.4779], ["C", 0.5, 0.8333, 0.4779], ["C", 0.5, 0.3333, 0.4779], ["C", 0.6667, 0.6667, 0.4779], ["C", 0.8333, 0.0, 0.4779], ["C", 0.6667, 0.1667, 0.4779], ["C", 0.8333, 0.5, 0.4779], ["C", 0.0, 0.8333, 0.4779], ["C", 0.0, 0.3333, 0.4779], ["Si", 0.1667, 0.6667, 0.4364], ["Si", 0.3333, 0.0, 0.4364], ["Si", 0.1667, 0.1667, 0.4364], ["Si", 0.3333, 0.5, 0.4364], ["Si", 0.5, 0.8333, 0.4364], ["Si", 0.5, 0.3333, 0.4364], ["Si", 0.6667, 0.6667, 0.4364], ["Si", 0.8333, 0.0, 0.4364], ["Si", 0.6667, 0.1667, 0.4364], ["Si", 0.8333, 0.5, 0.4364], ["Si", 0.0, 0.8333, 0.4364], ["Si", 0.0, 0.3333, 0.4364], ["C", 1.0, 0.5, 0.4227], ["C", 0.1667, 0.8333, 0.4227], ["C", 0.0, 0.0, 0.4227], ["C", 0.1667, 0.3333, 0.4227], ["C", 0.3333, 0.6667, 0.4227], ["C", 0.3333, 0.1667, 0.4227], ["C", 0.5, 0.5, 0.4227], ["C", 0.6667, 0.8333, 0.4227], ["C", 0.5, 1.0, 0.4227], ["C", 0.6667, 0.3333, 0.4227], ["C", 0.8333, 0.6667, 0.4227], ["C", 0.8333, 0.1667, 0.4227], ["Si", 1.0, 0.5, 0.381], ["Si", 0.1667, 0.8333, 0.381], ["Si", 0.0, 0.0, 0.381], ["Si", 0.1667, 0.3333, 0.381], ["Si", 0.3333, 0.6667, 0.381], ["Si", 0.3333, 0.1667, 0.381], ["Si", 0.5, 0.5, 0.381], ["Si", 0.6667, 0.8333, 0.381], ["Si", 0.5, 1.0, 0.381], ["Si", 0.6667, 0.3333, 0.381], ["Si", 0.8333, 0.6667, 0.381], ["Si", 0.8333, 0.1667, 0.381], ["C", 0.1667, 0.6667, 0.3672], ["C", 0.3333, 0.0, 0.3672], ["C", 0.1667, 0.1667, 0.3672], ["C", 0.3333, 0.5, 0.3672], ["C", 0.5, 0.8333, 0.3672], ["C", 0.5, 0.3333, 0.3672], ["C", 0.6667, 0.6667, 0.3672], ["C", 0.8333, 0.0, 0.3672], ["C", 0.6667, 0.1667, 0.3672], ["C", 0.8333, 0.5, 0.3672], ["C", 0.0, 0.8333, 0.3672], ["C", 0.0, 0.3333, 0.3672], ["H", 0.1667, 0.6667, 0.3436], ["H", 0.3333, 0.0, 0.3436], ["H", 0.1667, 0.1667, 0.3436], ["H", 0.3333, 0.5, 0.3436], ["H", 0.5, 0.8333, 0.3436], ["H", 0.5, 0.3333, 0.3436], ["H", 0.6667, 0.6667, 0.3436], ["H", 0.8333, 0.0, 0.3436], ["H", 0.6667, 0.1667, 0.3436], ["H", 0.8333, 0.5, 0.3436], ["H", 0.0, 0.8333, 0.3436], ["H", 0.0, 0.3333, 0.3436], ["Si", 0.0028, 0.5083, 0.0013], ["Si", 0.165, 0.8342, 0.0002], ["Si", 0.0002, 0.0044, 0.9982], ["Si", 0.1674, 0.336, 0.0007], ["Si", 0.3315, 0.6676, 0.9994], ["Si", 0.3359, 0.1691, 0.0012], ["Si", 0.5022, 0.498, 0.9987], ["Si", 0.6651, 0.8445, 0.9976], ["Si", 0.4991, 0.0014, 0.0011], ["Si", 0.6685, 0.3353, 0.0027], ["Si", 0.8384, 0.6715, 0.9984], ["Si", 0.8378, 0.1722, 0.0031], ["C", 0.169, 0.6707, 0.0146], ["C", 0.333, 0.0017, 0.0138], ["C", 0.168, 0.1686, 0.0135], ["C", 0.3364, 0.5017, 0.0125], ["C", 0.4989, 0.8345, 0.0135], ["C", 0.5013, 0.335, 0.015], ["C", 0.6675, 0.6726, 0.0101], ["C", 0.8336, 0.002, 0.0137], ["C", 0.6679, 0.1679, 0.0146], ["C", 0.8336, 0.5042, 0.0143], ["C", 1.0, 0.8381, 0.0135], ["C", 0.0034, 0.3403, 0.015], ["Si", 0.1672, 0.6675, 0.0557], ["Si", 0.3328, 1.0, 0.0556], ["Si", 0.1666, 0.1665, 0.0553], ["Si", 0.334, 0.5002, 0.055], ["Si", 0.4999, 0.8332, 0.0553], ["Si", 0.4999, 0.3338, 0.0561], ["Si", 0.667, 0.6683, 0.0541], ["Si", 0.8332, 0.9993, 0.0553], ["Si", 0.6668, 0.1666, 0.0561], ["Si", 0.8336, 0.5013, 0.0557], ["Si", 0.9997, 0.8344, 0.055], ["Si", 0.0009, 0.3349, 0.0561], ["C", 0.1667, 0.5, 0.0691], ["C", 0.3333, 0.8333, 0.0691], ["C", 0.1667, 1.0, 0.0691], ["C", 0.3333, 0.3333, 0.0691], ["C", 0.5, 0.6667, 0.0691], ["C", 0.5, 0.1667, 0.0691], ["C", 0.6667, 0.5, 0.0691], ["C", 0.8333, 0.8333, 0.0691], ["C", 0.6667, 1.0, 0.0691], ["C", 0.8333, 0.3333, 0.0691], ["C", 0.0, 0.6667, 0.0691], ["C", 0.0, 0.1667, 0.0691], ["Si", 0.1667, 0.5, 0.1107], ["Si", 0.3333, 0.8333, 0.1107], ["Si", 0.1667, 1.0, 0.1107], ["Si", 0.3333, 0.3333, 0.1107], ["Si", 0.5, 0.6667, 0.1107], ["Si", 0.5, 0.1667, 0.1107], ["Si", 0.6667, 0.5, 0.1107], ["Si", 0.8333, 0.8333, 0.1107], ["Si", 0.6667, 1.0, 0.1107], ["Si", 0.8333, 0.3333, 0.1107], ["Si", 0.0, 0.6667, 0.1107], ["Si", 0.0, 0.1667, 0.1107], ["C", 0.1667, 0.6667, 0.1246], ["C", 0.3333, 0.0, 0.1246], ["C", 0.1667, 0.1667, 0.1246], ["C", 0.3333, 0.5, 0.1246], ["C", 0.5, 0.8333, 0.1246], ["C", 0.5, 0.3333, 0.1246], ["C", 0.6667, 0.6667, 0.1246], ["C", 0.8333, 0.0, 0.1246], ["C", 0.6667, 0.1667, 0.1246], ["C", 0.8333, 0.5, 0.1246], ["C", 0.0, 0.8333, 0.1246], ["C", 0.0, 0.3333, 0.1246], ["Si", 0.1667, 0.6667, 0.1661], ["Si", 0.3333, 0.0, 0.1661], ["Si", 0.1667, 0.1667, 0.1661], ["Si", 0.3333, 0.5, 0.1661], ["Si", 0.5, 0.8333, 0.1661], ["Si", 0.5, 0.3333, 0.1661], ["Si", 0.6667, 0.6667, 0.1661], ["Si", 0.8333, 0.0, 0.1661], ["Si", 0.6667, 0.1667, 0.1661], ["Si", 0.8333, 0.5, 0.1661], ["Si", 0.0, 0.8333, 0.1661], ["Si", 0.0, 0.3333, 0.1661], ["C", 1.0, 0.5, 0.1798], ["C", 0.1667, 0.8333, 0.1798], ["C", 0.0, 0.0, 0.1798], ["C", 0.1667, 0.3333, 0.1798], ["C", 0.3333, 0.6667, 0.1798], ["C", 0.3333, 0.1667, 0.1798], ["C", 0.5, 0.5, 0.1798], ["C", 0.6667, 0.8333, 0.1798], ["C", 0.5, 1.0, 0.1798], ["C", 0.6667, 0.3333, 0.1798], ["C", 0.8333, 0.6667, 0.1798], ["C", 0.8333, 0.1667, 0.1798], ["Si", 1.0, 0.5, 0.2214], ["Si", 0.1667, 0.8333, 0.2214], ["Si", 0.0, 0.0, 0.2214], ["Si", 0.1667, 0.3333, 0.2214], ["Si", 0.3333, 0.6667, 0.2214], ["Si", 0.3333, 0.1667, 0.2214], ["Si", 0.5, 0.5, 0.2214], ["Si", 0.6667, 0.8333, 0.2214], ["Si", 0.5, 1.0, 0.2214], ["Si", 0.6667, 0.3333, 0.2214], ["Si", 0.8333, 0.6667, 0.2214], ["Si", 0.8333, 0.1667, 0.2214], ["C", 0.1667, 0.6667, 0.2353], ["C", 0.3333, 0.0, 0.2353], ["C", 0.1667, 0.1667, 0.2353], ["C", 0.3333, 0.5, 0.2353], ["C", 0.5, 0.8333, 0.2353], ["C", 0.5, 0.3333, 0.2353], ["C", 0.6667, 0.6667, 0.2353], ["C", 0.8333, 0.0, 0.2353], ["C", 0.6667, 0.1667, 0.2353], ["C", 0.8333, 0.5, 0.2353], ["C", 0.0, 0.8333, 0.2353], ["C", 0.0, 0.3333, 0.2353], ["H", 0.1667, 0.6667, 0.2588], ["H", 0.3333, 0.0, 0.2588], ["H", 0.1667, 0.1667, 0.2588], ["H", 0.3333, 0.5, 0.2588], ["H", 0.5, 0.8333, 0.2588], ["H", 0.5, 0.3333, 0.2588], ["H", 0.6667, 0.6667, 0.2588], ["H", 0.8333, 0.0, 0.2588], ["H", 0.6667, 0.1667, 0.2588], ["H", 0.8333, 0.5, 0.2588], ["H", 0.0, 0.8333, 0.2588], ["H", 0.0, 0.3333, 0.2588], ["Si", 0.7927, 0.8628, 0.7217], ["O", 0.3019, 0.1588, 0.798], ["Si", 0.227, 0.121, 0.8826], ["N", 0.8289, 0.8033, 0.8399], ["O", 0.2108, 0.7253, 0.7626], ["O", 0.0522, 0.2138, 0.7523], ["Si", 0.5103, 0.7393, 0.7059], ["Si", 0.7212, 0.3367, 0.8315], ["O", 0.9025, 0.8332, 0.741], ["O", 0.6557, 0.3245, 0.9662], ["O", 0.0165, 0.8019, 0.9199], ["O", 0.4756, 0.9517, 0.7566], ["O", 0.7942, 0.1016, 0.7877], ["O", 0.9714, 0.2437, 0.9194], ["O", 0.944, 0.6396, 0.8643], ["Mg", 0.0581, 0.5421, 0.8485], ["N", 0.873, 0.3401, 0.8393], ["O", 0.9651, 0.0, 0.7904], ["Si", 0.0276, 0.7892, 0.7294], ["O", 0.3696, 0.7076, 0.7247], ["O", 0.1586, 0.6749, 0.9216], ["Mg", 0.0155, 0.5077, 0.7604], ["O", 0.0301, 0.776, 0.6938], ["O", 0.4801, 0.9955, 0.6356], ["O", 0.5015, 0.0013, 0.9652], ["O", 0.2939, 0.0262, 0.8981], ["O", 0.809, 0.4265, 0.6864], ["Mg", 0.9899, 0.889, 0.6649], ["Si", 0.9728, 0.2602, 0.8406], ["Si", 0.3871, 0.8353, 0.8437], ["O", 0.3149, 0.8601, 0.8118], ["Mg", 0.6131, 0.7403, 0.8753], ["O", 0.075, 0.5765, 0.8051], ["O", 0.6699, 0.3255, 0.6373], ["Si", 0.0053, 0.6602, 0.9397], ["Mg", 0.7342, 0.9346, 0.8184], ["O", 0.536, 0.3068, 0.9166], ["O", 0.1708, 0.0836, 0.6799], ["Si", 0.1251, 0.2057, 0.6655], ["O", 0.6602, 0.8767, 0.9607], ["O", 0.1826, 0.3412, 0.6364], ["O", 0.3471, 0.1715, 0.637], ["O", 0.8189, 0.0247, 0.7276], ["Mg", 0.9482, 0.6105, 0.6693], ["Si", 0.3062, 0.6678, 0.9281], ["O", 0.7227, 0.1848, 0.683], ["N", 0.8842, 0.0842, 0.8517], ["O", 0.618, 0.2299, 0.8054], ["O", 0.6775, 0.8421, 0.6369], ["O", 0.8428, 0.6794, 0.6412], ["O", 0.9995, 0.5218, 0.9657], ["O", 0.2683, 0.3584, 0.6813], ["O", 0.6579, 0.0884, 0.9179], ["O", 0.3236, 0.2418, 0.8579], ["Mg", 0.1725, 0.3601, 0.899], ["O", 0.6216, 0.3036, 0.8622], ["O", 0.875, 0.5123, 0.9212], ["O", 0.8577, 0.1849, 0.9669], ["O", 0.9976, 0.1962, 0.6899], ["Si", 0.946, 0.1958, 0.7244], ["O", 0.2392, 0.7299, 0.8615], ["O", 0.0584, 0.8151, 0.7958], ["Mg", 0.4155, 0.092, 0.8186], ["Si", 0.5019, 0.6666, 0.8084], ["Si", 0.1583, 0.7437, 0.7959], ["Si", 0.8074, 0.6432, 0.8501], ["Si", 0.3807, 0.7754, 0.7576], ["O", 0.4871, 0.4998, 0.6375], ["O", 0.6277, 0.7427, 0.7296], ["Mg", 0.7145, 0.4524, 0.896], ["O", 0.061, 0.2678, 0.8081], ["Si", 0.2805, 0.0437, 0.6617], ["O", 0.5059, 0.4629, 0.963], ["O", 0.7378, 0.5058, 0.8254], ["N", 0.9997, 0.0252, 0.96], ["N", 0.999, 0.0594, 0.6411], ["O", 0.4365, 0.499, 0.82], ["O", 0.4782, 0.6104, 0.6827], ["N", 0.8, 0.894, 0.8963], ["O", 0.9576, 0.6293, 0.7424], ["O", 0.3188, 0.5473, 0.9104], ["O", 0.115, 0.3758, 0.8594], ["Mg", 0.8498, 0.3407, 0.9416], ["O", 0.8583, 0.6775, 0.9626], ["Mg", 0.5087, 0.1253, 0.8897], ["Si", 0.5757, 0.9488, 0.9404], ["O", 0.4662, 0.0041, 0.8541], ["Mg", 0.8128, 0.09, 0.8941], ["Mg", 0.2618, 0.2968, 0.818], ["O", 0.0794, 0.9856, 0.8677], ["Mg", 0.1276, 0.8026, 0.8849], ["N", 0.8868, 0.3121, 0.734], ["Mg", 0.6652, 0.6812, 0.6591], ["Mg", 0.7976, 0.0098, 0.6639], ["Mg", 0.5166, 0.4143, 0.8487], ["Mg", 0.3876, 0.0463, 0.7303], ["O", 0.8139, 0.8465, 0.6867], ["O", 0.1464, 0.3216, 0.9648], ["O", 0.1734, 0.8899, 0.6416], ["O", 0.6619, 0.7483, 0.794], ["Si", 0.9052, 0.9418, 0.8649], ["O", 0.1772, 0.9369, 0.7398], ["O", 0.4556, 0.8234, 0.9194], ["Si", 0.5102, 0.32, 0.9504], ["O", 0.1863, 0.1879, 0.9102], ["Si", 0.7966, 0.3151, 0.6555], ["Si", 0.9608, 0.1435, 0.7833], ["Si", 0.3503, 0.494, 0.6581], ["Mg", 0.86, 0.7857, 0.7924], ["Mg", 0.1785, 0.0013, 0.9381], ["O", 0.6022, 0.2252, 0.7312], ["O", 0.3581, 0.1782, 0.9641], ["Mg", 0.8607, 0.8375, 0.9336], ["O", 0.8218, 0.1882, 0.6371], ["N", 0.5131, 0.7809, 0.8379], ["Si", 0.0029, 0.183, 0.9501], ["O", 0.3749, 0.0317, 0.6875], ["O", 0.1538, 0.8276, 0.9647], ["O", 0.3215, 0.6193, 0.6409], ["O", 0.6616, 0.577, 0.8735], ["O", 0.5867, 0.8903, 0.6894], ["Mg", 0.1443, 0.0094, 0.7775], ["Si", 0.75, 0.2955, 0.7124], ["Mg", 0.5323, 0.015, 0.6742], ["O", 0.3273, 0.6626, 0.964], ["O", 0.9561, 0.4666, 0.6412], ["O", 0.4031, 0.6778, 0.782], ["Mg", 0.6571, 0.1461, 0.7685]]}, "structure_after_r2scan": {"lattice_angstrom": [[9.228, 5.328, 0.0], [-9.228, 5.328, 0.0], [0.0, 0.0, 45.489]], "sites_fractional": [["Si", 0.9931, 0.4935, 0.6041], ["Si", 0.1697, 0.8455, 0.6044], ["Si", 0.0, 0.0148, 0.6046], ["Si", 0.1678, 0.3319, 0.6001], ["Si", 0.332, 0.6585, 0.6052], ["Si", 0.3361, 0.167, 0.601], ["Si", 0.498, 0.4981, 0.6006], ["Si", 0.6673, 0.8357, 0.6018], ["Si", 0.4963, 0.9967, 0.6013], ["Si", 0.6643, 0.3295, 0.6013], ["Si", 0.8357, 0.6689, 0.6037], ["Si", 0.83, 0.1675, 0.6005], ["C", 0.1646, 0.6678, 0.5937], ["C", 0.3322, 0.0001, 0.5873], ["C", 0.1693, 0.1677, 0.5877], ["C", 0.3325, 0.4992, 0.5874], ["C", 0.4958, 0.8276, 0.5892], ["C", 0.501, 0.3337, 0.5882], ["C", 0.6678, 0.6661, 0.5891], ["C", 0.8319, 0.0026, 0.5879], ["C", 0.6638, 0.1649, 0.5872], ["C", 0.8327, 0.5005, 0.5892], ["C", 0.9999, 0.8392, 0.5908], ["C", 0.0004, 0.3342, 0.5885], ["Si", 0.1663, 0.6672, 0.5486], ["Si", 0.3324, 0.9996, 0.5467], ["Si", 0.1668, 0.1661, 0.5468], ["Si", 0.3335, 0.5004, 0.5466], ["Si", 0.4987, 0.8315, 0.5476], ["Si", 0.5002, 0.3332, 0.5467], ["Si", 0.6673, 0.6666, 0.5473], ["Si", 0.8331, 0.0004, 0.547], ["Si", 0.6658, 0.1659, 0.5465], ["Si", 0.8334, 0.5004, 0.5474], ["Si", 0.0001, 0.835, 0.5482], ["Si", 0.9999, 0.3337, 0.5469], ["C", 0.1667, 0.5, 0.5334], ["C", 0.3333, 0.8333, 0.5334], ["C", 0.1667, 1.0, 0.5334], ["C", 0.3333, 0.3333, 0.5334], ["C", 0.5, 0.6667, 0.5334], ["C", 0.5, 0.1667, 0.5334], ["C", 0.6667, 0.5, 0.5334], ["C", 0.8333, 0.8333, 0.5334], ["C", 0.6667, 1.0, 0.5334], ["C", 0.8333, 0.3333, 0.5334], ["C", 0.0, 0.6667, 0.5334], ["C", 0.0, 0.1667, 0.5334], ["Si", 0.1667, 0.5, 0.4917], ["Si", 0.3333, 0.8333, 0.4917], ["Si", 0.1667, 1.0, 0.4917], ["Si", 0.3333, 0.3333, 0.4917], ["Si", 0.5, 0.6667, 0.4917], ["Si", 0.5, 0.1667, 0.4917], ["Si", 0.6667, 0.5, 0.4917], ["Si", 0.8333, 0.8333, 0.4917], ["Si", 0.6667, 1.0, 0.4917], ["Si", 0.8333, 0.3333, 0.4917], ["Si", 0.0, 0.6667, 0.4917], ["Si", 0.0, 0.1667, 0.4917], ["C", 0.1667, 0.6667, 0.4779], ["C", 0.3333, 0.0, 0.4779], ["C", 0.1667, 0.1667, 0.4779], ["C", 0.3333, 0.5, 0.4779], ["C", 0.5, 0.8333, 0.4779], ["C", 0.5, 0.3333, 0.4779], ["C", 0.6667, 0.6667, 0.4779], ["C", 0.8333, 0.0, 0.4779], ["C", 0.6667, 0.1667, 0.4779], ["C", 0.8333, 0.5, 0.4779], ["C", 0.0, 0.8333, 0.4779], ["C", 0.0, 0.3333, 0.4779], ["Si", 0.1667, 0.6667, 0.4364], ["Si", 0.3333, 0.0, 0.4364], ["Si", 0.1667, 0.1667, 0.4364], ["Si", 0.3333, 0.5, 0.4364], ["Si", 0.5, 0.8333, 0.4364], ["Si", 0.5, 0.3333, 0.4364], ["Si", 0.6667, 0.6667, 0.4364], ["Si", 0.8333, 0.0, 0.4364], ["Si", 0.6667, 0.1667, 0.4364], ["Si", 0.8333, 0.5, 0.4364], ["Si", 0.0, 0.8333, 0.4364], ["Si", 0.0, 0.3333, 0.4364], ["C", 1.0, 0.5, 0.4227], ["C", 0.1667, 0.8333, 0.4227], ["C", 0.0, 0.0, 0.4227], ["C", 0.1667, 0.3333, 0.4227], ["C", 0.3333, 0.6667, 0.4227], ["C", 0.3333, 0.1667, 0.4227], ["C", 0.5, 0.5, 0.4227], ["C", 0.6667, 0.8333, 0.4227], ["C", 0.5, 1.0, 0.4227], ["C", 0.6667, 0.3333, 0.4227], ["C", 0.8333, 0.6667, 0.4227], ["C", 0.8333, 0.1667, 0.4227], ["Si", 1.0, 0.5, 0.381], ["Si", 0.1667, 0.8333, 0.381], ["Si", 0.0, 0.0, 0.381], ["Si", 0.1667, 0.3333, 0.381], ["Si", 0.3333, 0.6667, 0.381], ["Si", 0.3333, 0.1667, 0.381], ["Si", 0.5, 0.5, 0.381], ["Si", 0.6667, 0.8333, 0.381], ["Si", 0.5, 1.0, 0.381], ["Si", 0.6667, 0.3333, 0.381], ["Si", 0.8333, 0.6667, 0.381], ["Si", 0.8333, 0.1667, 0.381], ["C", 0.1667, 0.6667, 0.3672], ["C", 0.3333, 0.0, 0.3672], ["C", 0.1667, 0.1667, 0.3672], ["C", 0.3333, 0.5, 0.3672], ["C", 0.5, 0.8333, 0.3672], ["C", 0.5, 0.3333, 0.3672], ["C", 0.6667, 0.6667, 0.3672], ["C", 0.8333, 0.0, 0.3672], ["C", 0.6667, 0.1667, 0.3672], ["C", 0.8333, 0.5, 0.3672], ["C", 0.0, 0.8333, 0.3672], ["C", 0.0, 0.3333, 0.3672], ["H", 0.1667, 0.6667, 0.3436], ["H", 0.3333, 0.0, 0.3436], ["H", 0.1667, 0.1667, 0.3436], ["H", 0.3333, 0.5, 0.3436], ["H", 0.5, 0.8333, 0.3436], ["H", 0.5, 0.3333, 0.3436], ["H", 0.6667, 0.6667, 0.3436], ["H", 0.8333, 0.0, 0.3436], ["H", 0.6667, 0.1667, 0.3436], ["H", 0.8333, 0.5, 0.3436], ["H", 0.0, 0.8333, 0.3436], ["H", 0.0, 0.3333, 0.3436], ["Si", 0.002, 0.5042, 0.0015], ["Si", 0.1646, 0.8303, 0.0], ["Si", 0.9995, 0.0001, 0.9982], ["Si", 0.1661, 0.3322, 0.0005], ["Si", 0.3306, 0.664, 0.9996], ["Si", 0.3354, 0.1661, 0.0011], ["Si", 0.5013, 0.4945, 0.9984], ["Si", 0.664, 0.8402, 0.9977], ["Si", 0.4985, 0.998, 0.0007], ["Si", 0.6677, 0.3321, 0.0025], ["Si", 0.8378, 0.6676, 0.9983], ["Si", 0.8366, 0.1683, 0.0029], ["C", 0.1683, 0.6673, 0.0147], ["C", 0.3327, 0.9987, 0.0136], ["C", 0.1676, 0.1656, 0.0135], ["C", 0.3355, 0.4983, 0.0124], ["C", 0.4979, 0.8313, 0.0136], ["C", 0.5008, 0.3322, 0.015], ["C", 0.6669, 0.6692, 0.01], ["C", 0.8328, 0.9988, 0.0137], ["C", 0.6672, 0.1649, 0.0144], ["C", 0.8329, 0.5007, 0.0144], ["C", 0.9996, 0.8345, 0.0135], ["C", 0.0024, 0.3367, 0.0149], ["Si", 0.1671, 0.6669, 0.0556], ["Si", 0.3327, 0.9993, 0.0553], ["Si", 0.1666, 0.1659, 0.0551], ["Si", 0.3338, 0.4995, 0.0548], ["Si", 0.4997, 0.8327, 0.0551], ["Si", 0.4997, 0.3333, 0.0559], ["Si", 0.6668, 0.6676, 0.0539], ["Si", 0.833, 0.9988, 0.0552], ["Si", 0.6667, 0.1661, 0.0558], ["Si", 0.8334, 0.5007, 0.0556], ["Si", 0.9997, 0.8339, 0.0549], ["Si", 0.0008, 0.3345, 0.0559], ["C", 0.1667, 0.5, 0.0691], ["C", 0.3333, 0.8333, 0.0691], ["C", 0.1667, 1.0, 0.0691], ["C", 0.3333, 0.3333, 0.0691], ["C", 0.5, 0.6667, 0.0691], ["C", 0.5, 0.1667, 0.0691], ["C", 0.6667, 0.5, 0.0691], ["C", 0.8333, 0.8333, 0.0691], ["C", 0.6667, 1.0, 0.0691], ["C", 0.8333, 0.3333, 0.0691], ["C", 0.0, 0.6667, 0.0691], ["C", 0.0, 0.1667, 0.0691], ["Si", 0.1667, 0.5, 0.1107], ["Si", 0.3333, 0.8333, 0.1107], ["Si", 0.1667, 1.0, 0.1107], ["Si", 0.3333, 0.3333, 0.1107], ["Si", 0.5, 0.6667, 0.1107], ["Si", 0.5, 0.1667, 0.1107], ["Si", 0.6667, 0.5, 0.1107], ["Si", 0.8333, 0.8333, 0.1107], ["Si", 0.6667, 1.0, 0.1107], ["Si", 0.8333, 0.3333, 0.1107], ["Si", 0.0, 0.6667, 0.1107], ["Si", 0.0, 0.1667, 0.1107], ["C", 0.1667, 0.6667, 0.1246], ["C", 0.3333, 0.0, 0.1246], ["C", 0.1667, 0.1667, 0.1246], ["C", 0.3333, 0.5, 0.1246], ["C", 0.5, 0.8333, 0.1246], ["C", 0.5, 0.3333, 0.1246], ["C", 0.6667, 0.6667, 0.1246], ["C", 0.8333, 0.0, 0.1246], ["C", 0.6667, 0.1667, 0.1246], ["C", 0.8333, 0.5, 0.1246], ["C", 0.0, 0.8333, 0.1246], ["C", 0.0, 0.3333, 0.1246], ["Si", 0.1667, 0.6667, 0.1661], ["Si", 0.3333, 0.0, 0.1661], ["Si", 0.1667, 0.1667, 0.1661], ["Si", 0.3333, 0.5, 0.1661], ["Si", 0.5, 0.8333, 0.1661], ["Si", 0.5, 0.3333, 0.1661], ["Si", 0.6667, 0.6667, 0.1661], ["Si", 0.8333, 0.0, 0.1661], ["Si", 0.6667, 0.1667, 0.1661], ["Si", 0.8333, 0.5, 0.1661], ["Si", 0.0, 0.8333, 0.1661], ["Si", 0.0, 0.3333, 0.1661], ["C", 1.0, 0.5, 0.1798], ["C", 0.1667, 0.8333, 0.1798], ["C", 0.0, 0.0, 0.1798], ["C", 0.1667, 0.3333, 0.1798], ["C", 0.3333, 0.6667, 0.1798], ["C", 0.3333, 0.1667, 0.1798], ["C", 0.5, 0.5, 0.1798], ["C", 0.6667, 0.8333, 0.1798], ["C", 0.5, 1.0, 0.1798], ["C", 0.6667, 0.3333, 0.1798], ["C", 0.8333, 0.6667, 0.1798], ["C", 0.8333, 0.1667, 0.1798], ["Si", 1.0, 0.5, 0.2214], ["Si", 0.1667, 0.8333, 0.2214], ["Si", 0.0, 0.0, 0.2214], ["Si", 0.1667, 0.3333, 0.2214], ["Si", 0.3333, 0.6667, 0.2214], ["Si", 0.3333, 0.1667, 0.2214], ["Si", 0.5, 0.5, 0.2214], ["Si", 0.6667, 0.8333, 0.2214], ["Si", 0.5, 1.0, 0.2214], ["Si", 0.6667, 0.3333, 0.2214], ["Si", 0.8333, 0.6667, 0.2214], ["Si", 0.8333, 0.1667, 0.2214], ["C", 0.1667, 0.6667, 0.2353], ["C", 0.3333, 0.0, 0.2353], ["C", 0.1667, 0.1667, 0.2353], ["C", 0.3333, 0.5, 0.2353], ["C", 0.5, 0.8333, 0.2353], ["C", 0.5, 0.3333, 0.2353], ["C", 0.6667, 0.6667, 0.2353], ["C", 0.8333, 0.0, 0.2353], ["C", 0.6667, 0.1667, 0.2353], ["C", 0.8333, 0.5, 0.2353], ["C", 0.0, 0.8333, 0.2353], ["C", 0.0, 0.3333, 0.2353], ["H", 0.1667, 0.6667, 0.2588], ["H", 0.3333, 0.0, 0.2588], ["H", 0.1667, 0.1667, 0.2588], ["H", 0.3333, 0.5, 0.2588], ["H", 0.5, 0.8333, 0.2588], ["H", 0.5, 0.3333, 0.2588], ["H", 0.6667, 0.6667, 0.2588], ["H", 0.8333, 0.0, 0.2588], ["H", 0.6667, 0.1667, 0.2588], ["H", 0.8333, 0.5, 0.2588], ["H", 0.0, 0.8333, 0.2588], ["H", 0.0, 0.3333, 0.2588], ["Si", 0.796, 0.8505, 0.7212], ["O", 0.3072, 0.1389, 0.7967], ["Si", 0.2323, 0.1044, 0.8816], ["N", 0.8334, 0.7853, 0.8397], ["O", 0.2115, 0.7063, 0.763], ["O", 0.0563, 0.1984, 0.7521], ["Si", 0.5119, 0.7283, 0.7062], ["Si", 0.7268, 0.3173, 0.8322], ["O", 0.905, 0.818, 0.74], ["O", 0.6543, 0.3199, 0.9661], ["O", 0.018, 0.792, 0.9196], ["O", 0.4759, 0.9359, 0.7572], ["O", 0.7987, 0.0859, 0.7871], ["O", 0.9724, 0.2297, 0.9188], ["O", 0.9495, 0.6228, 0.8642], ["Mg", 0.0625, 0.5231, 0.8487], ["N", 0.8786, 0.3209, 0.8399], ["O", 0.9669, 0.9812, 0.7897], ["Si", 0.0304, 0.7747, 0.7285], ["O", 0.3704, 0.6943, 0.7248], ["O", 0.1569, 0.6634, 0.9218], ["Mg", 0.0188, 0.4931, 0.7597], ["O", 0.0332, 0.7669, 0.6927], ["O", 0.4794, 0.9919, 0.6357], ["O", 0.5016, 0.9959, 0.9648], ["O", 0.2978, 0.0107, 0.8981], ["O", 0.8076, 0.4134, 0.6866], ["Mg", 0.9936, 0.8815, 0.6643], ["Si", 0.9794, 0.2419, 0.8404], ["Si", 0.3904, 0.8158, 0.8438], ["O", 0.3157, 0.8396, 0.8122], ["Mg", 0.623, 0.7252, 0.8734], ["O", 0.0755, 0.5559, 0.8051], ["O", 0.6706, 0.3194, 0.6373], ["Si", 0.005, 0.6518, 0.94], ["Mg", 0.7413, 0.9176, 0.8177], ["O", 0.5335, 0.298, 0.9165], ["O", 0.174, 0.0758, 0.6795], ["Si", 0.1286, 0.1977, 0.6653], ["O", 0.6582, 0.8692, 0.9609], ["O", 0.1855, 0.337, 0.6364], ["O", 0.3491, 0.168, 0.637], ["O", 0.8229, 0.0126, 0.7271], ["Mg", 0.9419, 0.5985, 0.6694], ["Si", 0.3046, 0.657, 0.9285], ["O", 0.7247, 0.1729, 0.6826], ["N", 0.8896, 0.066, 0.8511], ["O", 0.6206, 0.2099, 0.8064], ["O", 0.6802, 0.8404, 0.6369], ["O", 0.8426, 0.6734, 0.6407], ["O", 0.9986, 0.5149, 0.9657], ["O", 0.2719, 0.3504, 0.681], ["O", 0.6593, 0.0754, 0.9175], ["O", 0.3316, 0.2192, 0.8562], ["Mg", 0.1759, 0.3459, 0.899], ["O", 0.6277, 0.2863, 0.8628], ["O", 0.8743, 0.5036, 0.9214], ["O", 0.8568, 0.1787, 0.9667], ["O", 0.0009, 0.1857, 0.6896], ["Si", 0.9512, 0.1833, 0.7243], ["O", 0.2434, 0.7105, 0.8618], ["O", 0.059, 0.7945, 0.7955], ["Mg", 0.4167, 0.0727, 0.8191], ["Si", 0.5057, 0.6492, 0.8079], ["Si", 0.1593, 0.7236, 0.7963], ["Si", 0.8132, 0.6255, 0.8497], ["Si", 0.3817, 0.7595, 0.758], ["O", 0.4887, 0.4956, 0.637], ["O", 0.631, 0.7303, 0.7291], ["Mg", 0.7137, 0.4374, 0.8962], ["O", 0.0668, 0.2492, 0.8078], ["Si", 0.2853, 0.0382, 0.6614], ["O", 0.5052, 0.4583, 0.9628], ["O", 0.7435, 0.4861, 0.8253], ["N", 0.9986, 0.0169, 0.9599], ["N", 0.002, 0.0547, 0.6409], ["O", 0.4414, 0.4807, 0.819], ["O", 0.479, 0.6019, 0.6824], ["N", 0.8024, 0.8783, 0.8958], ["O", 0.961, 0.6133, 0.7407], ["O", 0.3153, 0.5332, 0.9119], ["O", 0.1222, 0.3575, 0.859], ["Mg", 0.8517, 0.3335, 0.9414], ["O", 0.8586, 0.6705, 0.9626], ["Mg", 0.5111, 0.1072, 0.8895], ["Si", 0.5738, 0.9389, 0.9404], ["O", 0.4688, 0.9846, 0.8542], ["Mg", 0.8139, 0.0743, 0.893], ["Mg", 0.2688, 0.2786, 0.8164], ["O", 0.0845, 0.9689, 0.867], ["Mg", 0.131, 0.7842, 0.8851], ["N", 0.8947, 0.3016, 0.733], ["Mg", 0.6662, 0.6774, 0.6587], ["Mg", 0.8033, 0.0063, 0.6642], ["Mg", 0.5229, 0.3967, 0.8475], ["Mg", 0.3904, 0.0344, 0.7307], ["O", 0.8168, 0.8373, 0.6861], ["O", 0.1432, 0.3133, 0.9647], ["O", 0.1764, 0.8861, 0.6411], ["O", 0.6658, 0.7299, 0.7936], ["Si", 0.9099, 0.9245, 0.8646], ["O", 0.1799, 0.9196, 0.7395], ["O", 0.4514, 0.8137, 0.9198], ["Si", 0.5092, 0.3149, 0.9501], ["O", 0.1914, 0.174, 0.9088], ["Si", 0.796, 0.3065, 0.6555], ["Si", 0.9649, 0.1263, 0.783], ["Si", 0.3512, 0.487, 0.6577], ["Mg", 0.8624, 0.766, 0.7919], ["Mg", 0.1794, 0.9935, 0.9374], ["O", 0.6074, 0.2092, 0.7316], ["O", 0.3578, 0.1739, 0.9641], ["Mg", 0.8625, 0.827, 0.9334], ["O", 0.8234, 0.1829, 0.6367], ["N", 0.5158, 0.7616, 0.8373], ["Si", 0.0003, 0.1731, 0.9501], ["O", 0.3781, 0.0253, 0.6875], ["O", 0.1535, 0.8209, 0.9646], ["O", 0.3232, 0.6141, 0.6407], ["O", 0.665, 0.5594, 0.8725], ["O", 0.5874, 0.8799, 0.6899], ["Mg", 0.1463, 0.9885, 0.7775], ["Si", 0.7543, 0.2819, 0.7125], ["Mg", 0.5321, 0.0026, 0.6741], ["O", 0.3255, 0.6558, 0.9643], ["O", 0.9553, 0.4603, 0.6409], ["O", 0.4069, 0.661, 0.7815], ["Mg", 0.657, 0.1277, 0.7694]]}, "definitions": "The barrier for holes is the channel's valence edge less the insulator's, and that for electrons is the insulator's conduction edge less the channel's. By our own rule, the glass's valence edge passes over one filled level for every 20 anions, which in oxides usually puts it 0.2 to 0.7 eV under the highest, and with nitrogen can put it further. Its conduction edge passes over up to as many empty levels that are spread over fewer than ten atoms.", "run_times": ["r²SCAN and HSE06 on the channel's crystal (8 atoms): 8 s on 16 vCPUs (Intel Xeon).", "melt, quench and vibrations of the glass with PET-MAD, 6 runs (126 atoms): 2,773 to 2,915 s each on 4 vCPUs (AMD EPYC).", "r²SCAN relaxation of the glass in the DFT code, 6 runs (126 atoms): 111 to 414 s each on 16 vCPUs (AMD EPYC).", "levels of the glass in the DFT code, once with HSE06 and twice with dielectric-dependent PBE0, 6 runs (126 atoms): 285 to 457 s each on 16 vCPUs (AMD EPYC).", "melt and quench of the insulator on the channel with PET-MAD, 10 runs (296 atoms): 785 to 2,644 s each on 16 vCPUs (AMD EPYC, Intel Xeon).", "r²SCAN relaxation of the stack in the DFT code, 10 runs (392 atoms): 193 to 670 s each on 16 vCPUs (AMD EPYC, Intel Xeon)."]}